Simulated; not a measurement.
{"formula": "Ca3MgAl3Ge2", "space_group": "P-62m", "property": "relaxed structure and formation energy", "method": {"name": "r²SCAN", "program": "dft", "known_error": "On alloys and other crystals with few anions or none in our tests, it missed measured formation enthalpies by 0.05 eV per atom and volumes by 1.5% on average. Its competing phases and elements may have used any of our builds. Put on one zero, their energies agreed within 0.13 meV per atom in nine of ten, but about one magnetic run in fifty ended in another state."}, "notes": ["A learned potential took the relaxation's first steps, and DFT finished it. No distortion of lower symmetry was looked for, except any that an order of spins or orbitals brings, so the crystal may be unstable against one.", "The hull is built from a list of measured and predicted phases of these elements, in the same method. Most of those were relaxed by a learned potential and then loosely by DFT, which in a few left the potential's cell as it was.", "The states at the Fermi level are averaged over about 0.1 eV.", "The formation energy is relative to fcc Ca, hcp Mg, fcc Al and diamond Ge.", "Our list of phases has no other structure of this formula, so none was compared."], "structure": {"cell": {"a": 7.106, "c": 4.543}, "sites": [["Ca", "3f", 0.4332, 0, 0], ["Mg", "1a", 0, 0, 0], ["Al", "3g", 0.7523, 0, 0.5], ["Ge", "2d", "1/3", "2/3", 0.5]], "relaxed_in": "r²SCAN", "before_relaxation": {"source": "a calculated one from the Alexandria database", "space_group": "P-62m", "cell": {"a": 7.127, "c": 4.585}, "sites": [["Ca", "3f", 0.4348, 0, 0], ["Mg", "1a", 0, 0, 0], ["Al", "3g", 0.7532, 0, 0.5], ["Ge", "2d", "1/3", "2/3", 0.5]]}}, "values": {"formation_energy_eV_per_atom": -0.439, "energy_above_hull_meV_per_atom": 90, "cohesive_energy_eV_per_atom": 3.38, "band_gap_eV": 0.0, "states_at_fermi_level_per_eV_per_atom": 0.28, "unenhanced_sommerfeld_coefficient_mJ_per_K2_per_mol_of_atoms": 0.67, "density_g_per_cm3": 3.1, "volume_Å3_per_atom": 22.08, "magnetic_order": "none", "dimensions_of_bonding": 3, "is_polar": false, "nearest_neighbours_Å": {"Al–Ge": 2.72, "Mg–Al": 2.87, "Ca–Mg": 3.08}, "neighbours": {"Ca": "1 Mg at 3.08 Å, 4 Ge at 3.10 Å, 6 Al (2 at 3.21 and 4 at 3.51 Å) and 4 Ca at 3.65 Å", "Mg": "6 Al at 2.87 Å and 3 Ca at 3.08 Å", "Al": "2 Ge at 2.72 Å, 2 Mg at 2.87 Å, 2 Al at 3.05 Å and 6 Ca (2 at 3.21 and 4 at 3.51 Å)", "Ge": "3 Al at 2.72 Å and 6 Ca at 3.10 Å"}, "lowest_mixture_of_other_formulas": [{"formula": "CaAl2", "space_group": "Fd-3m", "share_of_atoms": 0.375, "formation_energy_eV_per_atom": -0.363, "structure_is_from": "the Materials Project"}, {"formula": "CaMgGe", "space_group": "Pnma", "share_of_atoms": 0.333, "formation_energy_eV_per_atom": -0.661, "structure_is_from": "the Materials Project"}, {"formula": "Ca3Al2Ge3", "space_group": "Pnma", "share_of_atoms": 0.222, "formation_energy_eV_per_atom": -0.628, "structure_is_from": "the Materials Project"}, {"formula": "CaAl2Ge2", "space_group": "P-3m1", "share_of_atoms": 0.069, "formation_energy_eV_per_atom": -0.481, "structure_is_from": "the Materials Project"}], "energy_above_that_mixture_meV_per_atom": 90}, "notes_on_the_results": {"notes": ["No moments survive from a start with parallel spins."]}, "run_times": {"relaxation_and_ground_state": ["The learned potential PET-MAD, first guess at the structure, which DFT may not use (9 atoms): 10 s on 4 vCPUs (Intel Xeon).", "r²SCAN single point, 4 runs (9 atoms): from 10 s (200 k-points, light settings) to 18 s (200 k-points, spin-polarised, light settings) on 4 vCPUs (AMD EPYC), summing to 55 s.", "r²SCAN relaxation (9 atoms, 216 k-points, 4 steps): 17 s on 4 vCPUs (AMD EPYC).", "r²SCAN single point with band energies (9 atoms, 324 k-points, bands at 130 k-points): 8 s on 16 vCPUs (AMD EPYC).", "Together these used 7.6 vCPU-minutes."]}}